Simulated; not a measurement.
{"formula": "Pt3Se2", "space_group": "R32", "property": "Bader charges", "method": {"name": "r²SCAN, with Bader's analysis of the density", "program": "our DFT code", "known_error": "In our tests on over 100 crystals, our DFT code's and VASP's mean charges of an element differed by 0.01 e in the median, and by about 0.3 e at most, in perchlorates, where our DFT code's match a calculation with all the electrons."}, "notes": ["A Bader charge is not an oxidation state: in a salt it's usually smaller, and in an alloy it also counts how the atoms share the space.", "Our own script averages the atoms' charges, and gives any maximum of the density on a bond between two like atoms of a non-metal or metalloid to those atoms.", "Electrons between the atoms, as in an electride, count as an atom's unless the density has a maximum there.", "The values leave out spin–orbit coupling."], "values": {"mean_charges_e": {"Pt": -0.05, "Se": 0.07}, "mean_basin_volumes_Å3": {"Pt": 19.2, "Se": 18.3}}, "structure": {"cell": {"a": 6.442, "c": 7.856}, "sites": [["Pt", "9d", 0.2488, 0, 0], ["Se", "6c", 0, 0, 0.2644]], "relaxed_in": "r²SCAN", "starting_structure": "a calculated one from the Alexandria database"}, "ground_state": {"method": "r²SCAN", "program": "our DFT code", "energy_above_hull_meV_per_atom": 242, "magnetic_order": "none"}, "run_times": {"this_property": ["Our DFT code, r²SCAN single point with Bader charges (5 atoms, 1,024 k-points): 27 s on 4 vCPUs (AMD EPYC)."]}}